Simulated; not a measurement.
{"material": "amorphous Al₂SiO₅", "defect": "C in place of O", "method": "These results are calculated by density functional theory, in the hybrid HSE06 unless a key names another functional. The film is modelled by 6 periodic cells, with no surface, which were chosen from 8 for a low energy, a wide gap and few dangling bonds. First the learned potential PET-MAD-S 1.6 quenched them from the melt at about 70 K/ps, with springs to keep hot anions from pairing. r²SCAN then aged each by keeping whichever of over 100 local disturbances lowered it, and r²SCAN+rVV10 relaxed it to zero stress. Plain r²SCAN then relaxed its atoms once more. Each site is a random O atom of a cell. The film only relaxes about the defect, and isn't melted or annealed with it, so an impurity that was there during growth may be bonded otherwise. Our plane-wave PAW DFT code relaxed each charge at fixed volume and spin, first in r²SCAN (500 eV) from distorted starts and from the neighbouring charges' structures, and then in HSE06 (450 eV) from the best of those, at the k-point (¼, ¼, ¼), with Γ too for the band edges. Spin–orbit coupling and zero-point motion are left out. Charged cells have Kumagai and Oba's correction, and vertical levels that of Gake et al., both in our own code, with the film's dielectric constants from perturbation theory in r²SCAN, at Γ in one to three of its cells.", "known_error": "In our tests, mostly on vacancies, H and main-group guests in oxides and nitrides, a site's thermodynamic level in HSE06 moved by 0.05 eV in VASP at the same structures (root mean square), by 0.2 in a cell four times as large, and by 0.2 with 60% more starts, which moved a mean of six sites by 0.1. Most hardly moved, and a few by 1 eV or more. Those starts moved HSE06's vertical levels by 0.4 eV, and formation energies in both HSE06 and r²SCAN by 0.2, apart from two sites in Si₃N₄. Where we compared them, HSE06's gaps of such cells lay from about 1.5 eV under measured ones (SiO₂ and AlN) to about 1 over (Nb₂O₅), so whether a level near an edge is in a real film's gap isn't settled.", "check_against_measurements": "In HSE06, eleven vertical levels in amorphous oxides were 0.9 eV from measured absorption, photoemission and detrapping energies (root mean square), which misses our bar of 0.6, though an absorption also has the attraction that these leave out. The error in a change was 1.2 eV, against 2.1 for predicting none. HSE06's thermodynamic levels in two silicate glasses failed against redox potentials in melts: under 80% of pairs were in order, and changes were worse than predicting none. A melt compensates each charge and these cells don't, and the errors follow the defect's charge, by about 1 eV for each unit.", "warnings": ["Some of these results are doubtful; see the notes after them."], "definitions": "A level is the Fermi level at which two relaxed charges are equal in energy, whatever barrier lies between them. A vertical level keeps the atoms of its first charge, and has no attraction between electron and hole. Each method's edges are its own highest filled and lowest empty levels of the same cell with nothing added. They can be tail states, and they and the film's own traps can lie on the miscoordinated atoms that a fast quench leaves. U is the level at which a charge gains an electron less that at which it loses one. It is given only at sites where every carrier is on or beside the defect, so its mean needn't be the difference of the mean levels. A carrier counts as spread if under about half of it lies in a sphere of 15 atoms' volume. So small a cell can't hold a shallow, hydrogen-like state. A state with no unpaired electron is spin-restricted. Each method has its own state of each charge, which is the lowest that it found, except that one with a spread carrier has to be 0.7 eV lower to count, and one with a carrier trapped elsewhere 0.5 eV. Charges that weren't tried can be lower, as the film itself can trap further carriers. A bond is any contact within 0.45 Å of the covalent radii's sum that no third atom bridges at over 80°. Formation energies have the Fermi level at the method's own valence edge, and exchange atoms with graphite and O₂ molecules. They leave out what the glass itself gained, where undoing the defect shows a gain.", "charges_tried": ["+2", "+1", "0", "−1", "−2"], "sites": 6, "levels": [{"charges": "+2/+1", "above_valence_edge_in_hse06_ev": {"mean": 2.66, "standard_deviation": 0.48, "sites": 6}, "below_conduction_edge_in_hse06_ev": {"mean": 3.08, "standard_deviation": 0.44, "sites": 6}, "above_valence_edge_by_site_in_hse06_ev": [2.53, 1.91, 3.28, 3.01, 2.79, 2.42], "above_valence_edge_in_r2scan_ev": {"mean": 1.64, "standard_deviation": 0.47, "sites": 6}}, {"charges": "+1/0", "above_valence_edge_in_hse06_ev": {"mean": 2.73, "standard_deviation": 0.47, "sites": 6}, "below_conduction_edge_in_hse06_ev": {"mean": 3.01, "standard_deviation": 0.56, "sites": 6}, "above_valence_edge_by_site_in_hse06_ev": [2.85, 2.98, 1.77, 2.99, 2.9, 2.89], "above_valence_edge_in_r2scan_ev": {"mean": 1.85, "standard_deviation": 0.45, "sites": 6}, "notes_on_hse06": ["At 1 of the 6 sites neither charge is the lowest anywhere in the gap."]}, {"charges": "0/−1", "above_valence_edge_in_hse06_ev": {"mean": 3.12, "standard_deviation": 0.62, "sites": 6}, "below_conduction_edge_in_hse06_ev": {"mean": 2.62, "standard_deviation": 0.58, "sites": 6}, "above_valence_edge_by_site_in_hse06_ev": [3.17, 4.06, 2.96, 3.55, 2.56, 2.42], "above_valence_edge_in_r2scan_ev": {"mean": 2.19, "standard_deviation": 0.67, "sites": 6}}, {"charges": "−1/−2", "above_valence_edge_in_hse06_ev": {"mean": 3.98, "standard_deviation": 0.64, "sites": 6}, "below_conduction_edge_in_hse06_ev": {"mean": 1.76, "standard_deviation": 0.65, "sites": 6}, "above_valence_edge_by_site_in_hse06_ev": [3.66, 4.52, 3.83, 4.68, 2.95, 4.22], "above_valence_edge_in_r2scan_ev": {"mean": 3.19, "standard_deviation": 0.61, "sites": 6}}, {"charges": "+2/0", "above_valence_edge_in_hse06_ev": {"mean": 2.69, "standard_deviation": 0.21, "sites": 6}, "below_conduction_edge_in_hse06_ev": {"mean": 3.04, "standard_deviation": 0.25, "sites": 6}, "above_valence_edge_by_site_in_hse06_ev": [2.69, 2.45, 2.52, 3.0, 2.85, 2.65], "above_valence_edge_in_r2scan_ev": {"mean": 1.75, "standard_deviation": 0.25, "sites": 6}}, {"charges": "+1/−1", "above_valence_edge_in_hse06_ev": {"mean": 2.93, "standard_deviation": 0.43, "sites": 6}, "below_conduction_edge_in_hse06_ev": {"mean": 2.81, "standard_deviation": 0.45, "sites": 6}, "above_valence_edge_by_site_in_hse06_ev": [3.01, 3.52, 2.37, 3.27, 2.73, 2.66], "above_valence_edge_in_r2scan_ev": {"mean": 2.02, "standard_deviation": 0.43, "sites": 6}}, {"charges": "+2/−1", "above_valence_edge_in_hse06_ev": {"mean": 2.84, "standard_deviation": 0.22, "sites": 6}, "below_conduction_edge_in_hse06_ev": {"mean": 2.9, "standard_deviation": 0.22, "sites": 6}, "above_valence_edge_by_site_in_hse06_ev": [2.85, 2.98, 2.67, 3.19, 2.75, 2.58], "above_valence_edge_in_r2scan_ev": {"mean": 1.89, "standard_deviation": 0.25, "sites": 6}}], "vertical_levels": [{"from_charge": "+2", "to_charge": "+1", "above_valence_edge_in_hse06_ev": {"mean": 4.47, "standard_deviation": 0.63, "sites": 4}, "below_conduction_edge_in_hse06_ev": {"mean": 1.22, "standard_deviation": 0.63, "sites": 4}, "above_valence_edge_by_site_in_hse06_ev": [null, 3.64, null, 5.15, 4.66, 4.42], "notes_on_hse06": ["At 2 of the 6 sites there is no value, as a carrier lay away from the defect, the orbital nearest the gap wasn't the defect's, the changed state wasn't found on it, or a calculation failed. The mean leaves such sites out."]}, {"from_charge": "+1", "to_charge": "+2", "above_valence_edge_in_hse06_ev": {"mean": -0.19, "standard_deviation": 0.28, "sites": 6}, "below_conduction_edge_in_hse06_ev": {"mean": 5.92, "standard_deviation": 0.33, "sites": 6}, "above_valence_edge_by_site_in_hse06_ev": [0.26, -0.4, -0.53, -0.11, -0.25, -0.08], "notes_on_hse06": ["At 5 of the 6 sites it lies within the valence band."]}, {"from_charge": "+1", "to_charge": "0", "above_valence_edge_in_hse06_ev": {"mean": 4.9, "standard_deviation": 0.22, "sites": 6}, "below_conduction_edge_in_hse06_ev": {"mean": 0.83, "standard_deviation": 0.27, "sites": 6}, "above_valence_edge_by_site_in_hse06_ev": [5.12, 4.9, 4.64, 5.1, 4.65, 5.01]}, {"from_charge": "0", "to_charge": "+1", "above_valence_edge_in_hse06_ev": {"mean": 0.08, "standard_deviation": 0.27, "sites": 5}, "below_conduction_edge_in_hse06_ev": {"mean": 5.63, "standard_deviation": 0.2, "sites": 5}, "above_valence_edge_by_site_in_hse06_ev": [0.31, 0.13, null, 0.35, -0.19, -0.21], "notes_on_hse06": ["At 1 of the 6 sites there is no value, as a carrier lay away from the defect, the orbital nearest the gap wasn't the defect's, the changed state wasn't found on it, or a calculation failed. The mean leaves such sites out.", "At 2 of the 6 sites it lies within the valence band."]}, {"from_charge": "0", "to_charge": "−1", "above_valence_edge_in_hse06_ev": {"mean": 5.3, "standard_deviation": 0.81, "sites": 4}, "below_conduction_edge_in_hse06_ev": {"mean": 0.39, "standard_deviation": 0.79, "sites": 4}, "above_valence_edge_by_site_in_hse06_ev": [null, 5.72, null, 5.92, 4.12, 5.42], "notes_on_hse06": ["At 2 of the 6 sites there is no value, as a carrier lay away from the defect, the orbital nearest the gap wasn't the defect's, the changed state wasn't found on it, or a calculation failed. The mean leaves such sites out.", "At 1 of the 6 sites it lies within the conduction band."]}, {"from_charge": "−1", "to_charge": "0", "above_valence_edge_in_hse06_ev": {"mean": 0.97, "standard_deviation": 0.48, "sites": 5}, "below_conduction_edge_in_hse06_ev": {"mean": 4.78, "standard_deviation": 0.47, "sites": 5}, "above_valence_edge_by_site_in_hse06_ev": [1.33, 0.84, 0.58, 1.59, null, 0.49], "notes_on_hse06": ["At 1 of the 6 sites there is no value, as a carrier lay away from the defect, the orbital nearest the gap wasn't the defect's, the changed state wasn't found on it, or a calculation failed. The mean leaves such sites out."]}, {"from_charge": "−1", "to_charge": "−2", "above_valence_edge_in_hse06_ev": {"mean": 5.46, "standard_deviation": 0.67, "sites": 6}, "below_conduction_edge_in_hse06_ev": {"mean": 0.28, "standard_deviation": 0.66, "sites": 6}, "above_valence_edge_by_site_in_hse06_ev": [5.38, 5.65, 5.37, 6.45, 4.37, 5.54], "notes_on_hse06": ["At 1 of the 6 sites it lies within the conduction band."]}, {"from_charge": "−2", "to_charge": "−1", "above_valence_edge_in_hse06_ev": {"mean": 2.48, "standard_deviation": 0.59, "sites": 6}, "below_conduction_edge_in_hse06_ev": {"mean": 3.26, "standard_deviation": 0.62, "sites": 6}, "above_valence_edge_by_site_in_hse06_ev": [2.2, 3.0, 2.12, 3.22, 1.65, 2.69]}], "u_by_charge_in_hse06_ev": {"+1": {"mean": 0.08, "standard_deviation": 0.86, "sites": 6}, "0": {"mean": 0.39, "standard_deviation": 0.69, "sites": 6}, "−1": {"mean": 0.86, "standard_deviation": 0.54, "sites": 6}}, "states_in_hse06": [{"charge": "+2", "sites_by_where_its_carriers_lie": {"on or beside the defect": 6}, "sites_where_it_is_the_lowest_of_the_charges_tried_somewhere_in_the_gap": 6, "sites_by_unpaired_electrons": {"0": 6}, "sites_with_a_new_bond_between_anions": {"C–O": 6}, "bonds_of_the_added_C": {"O": {"mean_number": 1.3, "mean_length_angstrom": 1.38}, "Al": {"mean_number": 1.2, "mean_length_angstrom": 2.08}, "Si": {"mean_number": 0.8, "mean_length_angstrom": 1.9}}, "formation_energy_in_r2scan_ev": {"mean": 5.05, "standard_deviation": 0.56, "sites": 6}}, {"charge": "+1", "sites_by_where_its_carriers_lie": {"on or beside the defect": 6}, "sites_where_it_is_the_lowest_of_the_charges_tried_somewhere_in_the_gap": 3, "sites_by_unpaired_electrons": {"1": 6}, "sites_by_element_with_most_spin": {"C": 6}, "sites_with_a_new_bond_between_anions": {"C–O": 6}, "spin_on_the_added_C_where_the_state_has_unpaired_electrons": {"mean": 0.76, "standard_deviation": 0.04, "sites": 6}, "bonds_of_the_added_C": {"Al": {"mean_number": 1.3, "mean_length_angstrom": 2.01}, "O": {"mean_number": 1.0, "mean_length_angstrom": 1.47}, "Si": {"mean_number": 0.8, "mean_length_angstrom": 1.87}}, "formation_energy_in_r2scan_ev": {"mean": 6.68, "standard_deviation": 0.29, "sites": 6}}, {"charge": "0", "sites_by_where_its_carriers_lie": {"on or beside the defect": 6}, "sites_where_it_is_the_lowest_of_the_charges_tried_somewhere_in_the_gap": 4, "sites_by_unpaired_electrons": {"0": 3, "2": 3}, "sites_by_element_with_most_spin": {"C": 3}, "sites_with_a_new_bond_between_anions": {"C–O": 2}, "spin_on_the_added_C_where_the_state_has_unpaired_electrons": {"mean": 1.67, "standard_deviation": 0.02, "sites": 3}, "bonds_of_the_added_C": {"Al": {"mean_number": 1.7, "mean_length_angstrom": 1.97}, "Si": {"mean_number": 1.0, "mean_length_angstrom": 1.82}, "O": {"mean_number": 0.3, "mean_length_angstrom": 1.61}}, "formation_energy_in_r2scan_ev": {"mean": 8.54, "standard_deviation": 0.6, "sites": 6}}, {"charge": "−1", "sites_by_where_its_carriers_lie": {"on or beside the defect": 6}, "sites_where_it_is_the_lowest_of_the_charges_tried_somewhere_in_the_gap": 6, "sites_by_unpaired_electrons": {"1": 6}, "sites_by_element_with_most_spin": {"C": 6}, "spin_on_the_added_C_where_the_state_has_unpaired_electrons": {"mean": 0.77, "standard_deviation": 0.04, "sites": 6}, "bonds_of_the_added_C": {"Al": {"mean_number": 2.3, "mean_length_angstrom": 2.05}, "Si": {"mean_number": 1.0, "mean_length_angstrom": 1.8}}, "formation_energy_in_r2scan_ev": {"mean": 10.73, "standard_deviation": 0.86, "sites": 6}}, {"charge": "−2", "sites_where_it_is_the_lowest_of_the_charges_tried_somewhere_in_the_gap": 6, "sites_by_unpaired_electrons": {"0": 6}, "bonds_of_the_added_C": {"Al": {"mean_number": 2.7, "mean_length_angstrom": 1.97}, "Si": {"mean_number": 1.0, "mean_length_angstrom": 1.75}}, "formation_energy_in_r2scan_ev": {"mean": 13.92, "standard_deviation": 1.15, "sites": 6}}], "film": {"cells": 6, "atoms_in_a_cell": {"Al": 28, "O": 70, "Si": 14}, "atoms_of_all_its_cells_by_number_of_bonds_in_r2scan": {"Al": {"4": 94, "5": 68, "6": 6}, "O": {"2": 172, "3": 244, "4": 4}, "Si": {"4": 80, "5": 4}}, "density_in_r2scan_rvv10_g_per_cm3": 2.79, "static_dielectric_constant_in_r2scan": 6.5, "electronic_dielectric_constant_in_r2scan": 2.54, "gap_in_hse06_ev": 5.74, "gap_in_r2scan_ev": 4.6, "cells_found_to_trap_one_hole_stably_with_nothing_added_in_hse06": "6 of 6", "level_of_that_hole_above_valence_edge_in_hse06_ev": {"mean": 0.53, "standard_deviation": 0.25, "sites": 6}, "cells_found_to_trap_one_electron_stably_with_nothing_added_in_hse06": "3 of 6"}, "notes_on_the_results": {"warnings": ["HSE06 often shares a hole between two O in silica, as at five of our six sites of Al there, where spin resonance finds it on one."]}, "run_times": ["a batch of r²SCAN relaxations in our DFT code, 166 runs (112 atoms): 14 to 569 s each on 16 vCPUs (AMD EPYC).", "a batch of r²SCAN single points in our DFT code, 6 runs (112 atoms): 9 to 12 s each on 16 vCPUs (AMD EPYC).", "a batch of HSE06 relaxations in our DFT code, 43 runs (2 to 112 atoms): 22 to 461 s each on 16 vCPUs (AMD EPYC, Intel Xeon).", "a batch of HSE06 single points in our DFT code, 12 runs (112 atoms): 20 to 3,170 s each on 16 vCPUs (AMD EPYC)."]}